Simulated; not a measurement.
{"formula": "NpCl3", "space_group": "P6_3/m", "property": "infrared spectrum", "method": {"name": "r²SCAN+rVV10, from the harmonic vibrations at Γ and the Born charges, with those charges from Berry phases, and with the electronic permittivity in HSE06", "program": "dft", "known_error": "In our tests of r²SCAN on 200 measured infrared and Raman lines of 41 crystals, half of the frequencies were within 1.6% and nine in ten within 7%, soft ones worst, but no intensity was compared with a measurement; none of those tests was on a magnet."}, "notes": ["Only a few kinds of bond are examined in naming a mode's motion, so it may also stretch others.", "The magnetic order has less symmetry than the atoms, and the modes are averaged over its domains, so any splitting that it causes is left out.", "The lines are at their harmonic, transverse frequencies. Stability away from Γ wasn't calculated. Intensities are areas, averaged over directions and for a mole of the formula as it's written. A relative one has the largest as 100, and is null where symmetry forbids the line. Brackets give the direction of the field that is absorbed. Only the main shares of the kinetic energy are given.", "The values leave out spin–orbit coupling.", "The remaining notes are on the crystal's structure and ground state.", "A partly filled 5f shell has several states in r²SCAN, and a calculation can end in one that is up to 0.1 eV per atom above the lowest, with another gap and another ranking of the magnetic orders.", "The ground state's moments on neptunium are the spins alone, without the orbital moments that spin–orbit coupling brings. The real moments on neptunium, and their order, may be quite different, or they may vanish.", "r²SCAN puts the filled 5f levels of neptunium too high and the empty ones too low, so the real gap may be much wider than r²SCAN's, as it was by 1.5 to 2 eV in our tests of three dioxides.", "With spin–orbit coupling a gap in r²SCAN+rVV10 is usually too narrow, so it needn't be nearer the real one than the gap without.", "r²SCAN+rVV10 can choose the wrong magnetic order, or give one to a crystal that really has none."], "caution": "Some of these results are doubtful; see the notes after them.", "structure": {"cell": {"a": 7.391, "c": 4.268}, "sites": [["Np", "2c", "1/3", "2/3", 0.25], ["Cl", "6h", 0.386, 0.0849, 0.25]], "relaxed_in": "r²SCAN+rVV10", "starting_structure": "a measured one from the Crystallography Open Database"}, "values": {"infrared_active_lines": 3, "strongest_line_cm-1": 148, "its_intensity_km_per_mol": 407, "total_intensity_km_per_mol": 727, "highest_polar_longitudinal_frequency_cm-1": 238, "lines": [{"frequency_cm-1": 70, "symmetry": "Bg", "relative_intensity": null, "raman_active": false, "kinetic_energy": "Np 97%"}, {"frequency_cm-1": 87, "symmetry": "E2g", "relative_intensity": null, "raman_active": true, "kinetic_energy": "Np 87%"}, {"frequency_cm-1": 127, "symmetry": "Bu", "relative_intensity": null, "raman_active": false, "kinetic_energy": "Cl 100%"}, {"frequency_cm-1": 146, "symmetry": "Au (∥ c)", "relative_intensity": 65, "raman_active": false, "kinetic_energy": "Cl 69%, Np 31%", "motion": "stretches Np–Cl"}, {"frequency_cm-1": 148, "symmetry": "E1u (⊥ c)", "relative_intensity": 100, "raman_active": false, "kinetic_energy": "Cl 70%, Np 30%", "motion": "stretches Np–Cl"}, {"frequency_cm-1": 170, "symmetry": "E2g", "relative_intensity": null, "raman_active": true, "kinetic_energy": "Cl 87%"}, {"frequency_cm-1": 174, "symmetry": "E2u", "relative_intensity": null, "raman_active": false, "kinetic_energy": "Cl 100%"}, {"frequency_cm-1": 185, "symmetry": "Ag", "relative_intensity": null, "raman_active": true, "kinetic_energy": "Cl 100%"}, {"frequency_cm-1": 193, "symmetry": "E1g", "relative_intensity": null, "raman_active": true, "kinetic_energy": "Cl 100%"}, {"frequency_cm-1": 203, "symmetry": "E1u (⊥ c)", "relative_intensity": 14, "raman_active": false, "kinetic_energy": "Cl 100%"}, {"frequency_cm-1": 216, "symmetry": "Ag", "relative_intensity": null, "raman_active": true, "kinetic_energy": "Cl 100%"}, {"frequency_cm-1": 220, "symmetry": "Bg", "relative_intensity": null, "raman_active": false, "kinetic_energy": "Cl 97%", "motion": "stretches Np–Cl"}, {"frequency_cm-1": 221, "symmetry": "E2g", "relative_intensity": null, "raman_active": true, "kinetic_energy": "Cl 100%"}, {"frequency_cm-1": 264, "symmetry": "Bu", "relative_intensity": null, "raman_active": false, "kinetic_energy": "Cl 100%", "motion": "stretches Np–Cl"}]}, "ground_state": {"method": "r²SCAN+rVV10", "program": "dft", "energy_above_hull_meV_per_atom": 0, "magnetic_order": "antiferromagnetic"}, "notes_on_the_results": {"notes": ["The field's k-mesh was a little too coarse. So HSE06's response is corrected by half of the change that PBEsol+U shows from that mesh to a converged one, since HSE06's electronic permittivity changed by about that share in our tests. Uncorrected, the mean electronic permittivity is 3.89. In our tests HSE06's electronic permittivity was 5% below the measured one in MnO, and 7 to 25% below PBEsol+U's in four oxides.", "By symmetry, the optical modes are 2Ag + E1g + 3E2g, seen in Raman spectra alone; Au + 2E1u, seen in infrared spectra alone; and 2Bg + 2Bu + E2u, seen in neither.", "The Born charges, as means over directions and each element's atoms, are 4.10 for Np and −1.37 for Cl. A line's dipole needn't follow from the mean Born charges, since their principal values run from −1.89 to −0.72 for Cl.", "The remaining notes are on the crystal's structure and ground state.", "In its magnetic order, a distortion shifts atoms by up to 0.03 Å, which is averaged out in the structure that is given."]}, "run_times": {"this_property": ["r²SCAN+rVV10 finite-difference Γ-point phonons with their ground state (16 atoms, 4×4×4 k-mesh, spin-polarised): 30 min on 16 vCPUs (AMD EPYC).", "r²SCAN+rVV10 single point with Berry-phase polarisation, 9 runs (16 atoms, 4×4×4 k-mesh, spin-polarised): 64 s to 4.5 min each on 16 vCPUs (AMD EPYC), summing to 29 min.", "HSE06 single point (16 atoms, 12 k-points, spin-polarised): 4.3 min on 16 vCPUs (Intel Xeon).", "HSE06 DFPT permittivity and Born charges with their ground state (16 atoms, 12 k-points, spin-polarised): 39 min on 32 vCPUs (AMD EPYC).", "PBEsol+U single point, 4 runs (16 atoms, spin-polarised): from 12 s (18 k-points, light settings) to 43 s (3×3×3 k-mesh) on 4 vCPUs (AMD EPYC), summing to 87 s.", "PBEsol+U single point, 2 runs (16 atoms, spin-polarised): 15 s (5×5×5 k-mesh) and 31 s (3×3×3 k-mesh) on 16 vCPUs (AMD EPYC).", "PBEsol+U search for the lowest filling of the orbitals, 2 runs (16 atoms, 9 k-points, spin-polarised, light settings): 7 to 80 s each on 4 vCPUs (AMD EPYC).", "PBEsol+U single point with band energies, 2 runs (16 atoms, 5×5×5 k-mesh, spin-polarised): 19 s (bands at 31 k-points) and 27 s (bands at 48 k-points) on 16 vCPUs (AMD EPYC).", "PBEsol+U DFPT permittivity and Born charges with their ground state, 2 runs (16 atoms, spin-polarised): 88 s (12 k-points) and 2.8 min (3×3×3 k-mesh, 4×4×4 k-mesh for the field's response in a reduced basis) on 16 vCPUs (AMD EPYC).", "Together these used 39 vCPU-hours."]}}